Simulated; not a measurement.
{"formula": "Cu2CdSnTe2S2", "space_group": "Fmm2", "property": "point defect", "of": {"defect": "F on S's site"}, "method": {"name": "HSE06 supercell at one k-point, with the atoms held where r²SCAN+rVV10 left them after a search in PBEsol, and corrected for its size", "program": "VASP 6.6.1, with our DFT code for the band gap and the permittivities, and pydefect 0.10.1 for the correction", "known_error": "Twenty donors' levels were 0.13 eV from measured ones on average, but the eight deeper than 0.1 eV were 0.3 off and the worst 1.2; those tests had no host whose gap r²SCAN closes."}, "notes": ["Charges from +1 to −1 were calculated, in a supercell of 48 atoms whose images lie 11.0 Å apart. There, at one mean-value k-point, away from Γ, VASP relaxed twelve defect structures with PBEsol, and then, with r²SCAN+rVV10, the best at each charge that the defect held. A relaxation stops, often at its first step in the second functional, once it is predicted to gain under 4 meV more in the first or 8 meV in the second, and that gain is counted. One that runs out of steps may have up to 50 meV left. The size correction (after Kumagai and Oba) uses a static permittivity of 12.0 to 13.9 by axis, from our DFT code's perturbation theory with r²SCAN. That functional gives this crystal a direct gap of only 0.06 eV, so the permittivity is a rough one, from a coarse k-mesh that avoids the points of high symmetry.", "Only the nearest neighbours are listed, so longer bonds may be left out.", "The remaining notes are on the crystal's structure and ground state.", "r²SCAN+rVV10 puts Cu's and Ag's filled d levels too high, so such a compound's gap is typically 0.6 to 1.1 eV too narrow, and can close."], "caution": "Some of these results are doubtful; see the notes after them.", "structure": {"cell": {"a": 8.31, "b": 8.333, "c": 11.581}, "sites": [["Cu", "8b", 0.25, 0.25, 0], ["Cd", "4a", 0, 0, 0.2059], ["Sn", "4a", 0, 0, 0.7189], ["Te", "8c", 0, 0.247, 0.3694], ["S", "8d", 0.2372, 0, 0.5879]], "relaxed_in": "r²SCAN+rVV10", "starting_structure": "a calculated one from the Open Quantum Materials Database"}, "values": {"host_band_gap_eV": 0.56}, "ground_state": {"method": "r²SCAN+rVV10", "program": "our DFT code", "energy_above_hull_meV_per_atom": 58, "magnetic_order": "none"}, "notes_on_the_results": {"notes": ["VASP then ran HSE06 on two of the defect's structures and on the perfect cell, with the atoms held. Those are the states that were stable in r²SCAN or might become so, and the hybrid hasn't tested any other charge. The valence-band top is the perfect cell's highest level, moved by r²SCAN's step from its k-point to the true top, and the gap of 0.6 eV is HSE06's by our DFT code. Spin–orbit coupling is left out, and may narrow that gap by up to a few tenths of an eV.", "As the Fermi level rises through the gap, the defect's charge seems to go from +1 to −1. (+1/−1) isn't settled: at a charge of 0, not every starting structure settled in the search for a distortion that traps its electron. Whatever that state's energy, the charges +1 and −1 cross 0.46 eV above the valence-band top and 0.10 eV below the conduction-band bottom, so the donor level is at least that deep. The charge of −1 may not be stable at all, since the state at a charge of 0 may lie lower.", "Counting from the valence-band top, the study from r²SCAN+rVV10's energies, in the same gap, has (+1/−1) unsettled at 0.30 eV.", "At a charge of +1, it has 1 Sn at 1.98 Å, where S had 2 Cu at 2.32 Å, 1 Sn at 2.49 Å and 1 Cd at 2.58 Å (of which 2 Cu are now 3.37 to 3.53 Å away and 1 Cd is now 3.28 Å away), and lies 0.7 Å off the site, and 2 Cu atoms have moved 0.8 to 0.9 Å away from the defect's site. At a charge of −1, it has 1 Cu at 2.13 Å, 1 Cd at 2.18 Å and 1 Sn at 2.69 Å, where S had 2 Cu at 2.32 Å, 1 Sn at 2.49 Å and 1 Cd at 2.58 Å (of which 1 Cu is now 4.07 Å away), and lies 1.2 Å off the site, and one Cu atom has moved 0.8 Å away from the defect's site.", "Not every starting structure settled in the search for a distortion that traps an electron at a charge of +1, so a lower state at a charge of 0 may have been missed.", "In r²SCAN+rVV10 the crystal's bands meet or nearly do, so its step to the valence-band top is rough."]}, "run_times": {"this_property": ["Our DFT code, r²SCAN single point, 2 runs (8 atoms): 5 s (4×4×4 k-mesh) and 51 s (432 k-points) on 4 vCPUs.", "Our DFT code, r²SCAN single point with band energies, 4 runs (8 atoms): from 8 s (5×5×5 k-mesh, bands at 4 k-points) to 50 s (245 k-points, bands at 183 k-points) on 4 vCPUs, summing to 96 s.", "Our DFT code, HSE06 single point with band energies, 2 runs (8 atoms, 75 k-points): 56 s (bands at 4 k-points) and 86 s (bands at 2 k-points) on 16 vCPUs.", "Our DFT code, HSE06 single point (8 atoms, 75 k-points): 65 s on 16 vCPUs (Intel Xeon).", "Our DFT code, r²SCAN DFPT permittivity and Born charges with their ground state (8 atoms, 45 k-points): 9.7 min on 4 vCPUs (Intel Xeon Platinum 8488C).", "Our DFT code, r²SCAN DFPT Γ-point phonons with their ground state (8 atoms, 45 k-points): 7.8 min on 16 vCPUs (AMD EPYC).", "pydefect, finite-size charge corrections, 15 runs: 2 to 4 s each on 4 vCPUs, summing to 36 s.", "Its runs, timed or not, include those on the perfect crystal, and the semilocal search for the defect's structures."]}}